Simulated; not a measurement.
{"formula": "Sr3SmRhO6", "space_group": "R-3c", "property": "dielectric response", "method": {"name": "r²SCAN perturbation theory, at 0 K", "program": "our DFT code", "known_error": "In our tests against measurements, in r²SCAN, electronic permittivities under 5, in transition metals' compounds, were typically 10% off (4 crystals), and static ones under 20 were 4% off (85, mostly measured at room temperature); in oxides with 4f in the core, three electronic ones were within 7% and four static ones under 30 were 1 to 22% off."}, "notes": ["The indices and the reflectance, at normal incidence, hold well below the gap and above the vibrations, and the polarisability is by Clausius and Mossotti's relation. A single permittivity is a mean over directions, and the single index and the reflectance follow from the mean electronic permittivity. The principal indices are listed lowest first, and the birefringence is their spread.", "Tensors have x along a and y in the plane of a and b, and a Born tensor is that of the atom at its site's listed position, with a row for each direction of the field.", "The listed frequencies are harmonic, at Γ and transverse, with each degenerate set given once. Stability away from Γ wasn't calculated.", "The remaining notes are on the crystal's structure and ground state.", "Sm is calculated as trivalent, with its 4f electrons held in the core, so their moment and levels are left out. Its PAW file is pslibrary's, regenerated with an added f projector that was set by agreement with VASP.", "Sm's empty 4f level may really lie below the conduction band, and narrow the gap.", "The gap in r²SCAN is usually too narrow, unless a real 4f level lies inside it."], "structure": {"cell": {"a": 9.808, "c": 11.466}, "sites": [["Sr", "18e", 0.3698, 0, 0.25], ["Sm", "6a", 0, 0, 0.25], ["Rh", "6b", 0, 0, 0], ["O", "36f", 0.0235, 0.1816, 0.3908]], "relaxed_in": "r²SCAN", "starting_structure": "a calculated one from the Materials Project"}, "values": {"static_permittivity": 14.1, "electronic_permittivity": 4.51, "ionic_permittivity": 9.57, "refractive_index": 2.12, "principal_refractive_indices": [2.054, 2.054, 2.26], "birefringence": 0.206, "reflectance_below_the_gap": 0.13, "electronic_polarisability_Å3_per_formula_unit": 20.5, "static_permittivity_tensor": [[13.2, 0, 0], [0, 13.2, 0], [0, 0, 15.9]], "electronic_permittivity_tensor": [[4.22, 0, 0], [0, 4.22, 0], [0, 0, 5.11]], "born_charges_e": [{"site": "Sr", "mean": 2.63, "tensor": [[2.62, 0, 0], [0, 2.9, 0.41], [0, 0.27, 2.36]]}, {"site": "Sm", "mean": 3.73, "tensor": [[2.35, 0, 0], [0, 2.35, 0], [0, 0, 6.49]]}, {"site": "Rh", "mean": 1.38, "tensor": [[1.32, -0.05, 0], [0.05, 1.32, 0], [0, 0, 1.51]]}, {"site": "O", "mean": -2.16, "tensor": [[-1.66, 0.42, -0.17], [0.34, -2.32, 0.34], [-0.2, 0.37, -2.51]]}], "infrared_active_frequencies_cm-1": [114, 123, 133, 141, 157, 165, 184, 223, 244, 298, 332, 373, 393, 406, 435, 472, 518], "permittivity_that_each_adds": [0.04, 0.07, 0.31, 0.35, 0.38, 3.22, 0.66, 1.89, 0.09, 0.08, 0.16, 0.0, 1.15, 0.02, 0.1, 0.85, 0.19], "other_optical_frequencies_cm-1": [90, 112, 117, 118, 142, 152, 165, 187, 198, 211, 216, 218, 252, 289, 311, 366, 389, 393, 461, 479, 501, 520, 532, 532, 567], "highest_polar_longitudinal_frequency_cm-1": 585}, "ground_state": {"method": "r²SCAN", "program": "our DFT code", "energy_above_hull_meV_per_atom": 0, "magnetic_order_without_4f_moments": "none"}, "notes_on_the_results": {"notes": ["Of the 9.57 that the ions add to the mean permittivity, 3.22 comes from the vibration at 165 cm⁻¹ (kinetic energy 58% Sr, 18% Sm, 13% Rh and 11% O), 1.89 from that at 223 cm⁻¹ (35% Sm, 30% O and 29% Rh) and 1.15 from that at 393 cm⁻¹ (73% O and 25% Rh). The lowest vibration that adds 0.1 or more is at 133 cm⁻¹ (70% Sr, 15% Sm and 11% Rh), and adds 0.31. The polar vibrations' mean frequency, weighted by what each adds and taken over inverse squares, is 196 cm⁻¹.", "The lowest optical vibration's kinetic energy is 65% Sm and 26% Sr, and the highest one's 100% O.", "The structure's symmetry forbids piezoelectricity."]}, "run_times": {"this_property": ["Our DFT code, r²SCAN DFPT Γ-point phonons, permittivity and Born charges with their ground state (22 atoms, 54 k-points, 96-point k-mesh for the field's response in a reduced basis): 12 min on 16 vCPUs (Intel Xeon)."]}}